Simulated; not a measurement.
{"formula": "Y4Mg5Zr", "space_group": "P4/mmm", "property": "magnetic ground state among collinear orders", "method": {"name": "r²SCAN", "program": "dft", "known_error": "On metals with no moment on V to Ni or in an f shell in our tests, it told rightly whether a magnet has a net moment or is an antiferromagnet in 4 of 7, gave moments to 7 of 18 that have no magnetic order, and made weak magnets' moments several times too large. Its competing phases and elements may have used any of our builds. Put on one zero, their energies agreed within 0.13 meV per atom in nine of ten, but about one magnetic run in fifty ended in another state."}, "notes": ["The moments are spins alone, and a site's is that within a sphere whose radius is about 0.4 of its atom's shortest bond.", "A label such as Y1 counts that element's sites, in the structure's order.", "The polarisation is averaged over about 0.1 eV.", "r²SCAN can give a metal moments that are too large, or that the real one lacks, and can choose the wrong order."], "caution": "Some of these results are doubtful; see the notes after them.", "values": {"magnetic_order": "ferrimagnetic", "kind_of_order_is_decided_in_this_method": false, "net_moment_μB_per_formula_unit": 0.58, "magnetisation_T": 0.026, "site_moments_μB": {"Y1": 0.09, "Y2": [0.16, -0.1], "Zr": [0.52, -0.52]}, "spin_polarisation_at_fermi_level_percent": 3, "list_of_orders": [{"order": "spins opposed in all of the Zr–Zr pairs at 3.72 Å and half at 19.11 Å (0.3 μB on Zr)", "energy_meV_per_magnetic_atom": -14.1}, {"order": "spins opposed in all of the Zr–Zr pairs at 3.72 Å and none at 19.11 Å (0.3 μB on Zr)", "energy_meV_per_magnetic_atom": -12.2}, {"order": "spins opposed in all of the Zr–Zr pairs at 3.72 Å and all at 19.11 Å (0.3 μB on Zr)", "energy_meV_per_magnetic_atom": -11.8}, {"order": "the ground state's order (spins opposed in half of the Zr–Zr pairs at 3.72 Å and all at 19.11 Å)", "energy_meV_per_magnetic_atom": -10.2}, {"order": "parallel spins (0.2 μB on Zr)", "energy_meV_per_magnetic_atom": 0}]}, "structure": {"cell": {"a": 3.758, "c": 18.806}, "sites": [["Y", "2g", 0, 0, 0.1042], ["Y", "2g", 0, 0, 0.3123], ["Mg", "1c", 0.5, 0.5, 0], ["Mg", "2h", 0.5, 0.5, 0.2079], ["Mg", "2h", 0.5, 0.5, 0.4134], ["Zr", "1b", 0, 0, 0.5]], "relaxed_in": "r²SCAN", "starting_structure": "a calculated one from the Alexandria database"}, "ground_state": {"method": "r²SCAN", "program": "dft", "energy_above_hull_meV_per_atom": 39}, "notes_on_the_results": {"notes": ["By their coarse meshes of k-points, the list's energies can be several meV off.", "The magnetic order is undecided, since the lowest states are too close to rank with confidence. One of them has opposed spins and no net moment, and the values are for another. Spins are opposed in half of the Zr–Zr pairs at 3.76 Å and in all at 5.31 Å.", "This is the lowest state found from eight collinear starts. The list's distances and energies, per Zr, are from rougher runs with fewer k-points, on the structure relaxed from parallel spins. With the two compared states relaxed and with the full k-points, this state lies 14.7 meV per Zr below parallel spins. The order that is lowest in the list ends 3.2 meV per Zr above this one. The list leaves out further states, from −7.8 up.", "In its magnetic order, a distortion strains the crystal by up to 0.2%, which is averaged out in the structure that is given."]}}